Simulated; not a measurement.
{"material": "amorphous Si₀.₉Ba₀.₁O₁.₉ on GaN", "family": "amorphous insulators on GaN and silicon carbide", "design": {"channel": "GaN", "host": "Si", "guest": "Ba", "share": 0.1, "nitrogen": 0}, "what": "one periodic stack of amorphous Si₀.₉Ba₀.₁O₁.₉ and GaN(0001), with two interfaces", "formula": "Ba4Ga120H18N120O87Si37", "method": "Quenched from the melt with the learned potential PET-MAD, and partly relaxed in r²SCAN with the channel's inner planes held. The barriers use this stack's line-up, HSE06 edges for the channel, and dielectric-dependent PBE0 edges for the vibrating glass. The channel is two mirrored halves, whose backs are capped with hydrogen and face each other across a gap.", "check_against_measurements": {"summary": "Barriers for holes were compared with 18 photoemission values from three groups, mostly of simple oxides on GaN. A change of insulator within one group's values was 0.63 eV off, against 1.03 eV for predicting no change, but among the metal oxides alone it was hardly better than predicting no change. Barriers for electrons failed the same check (1.6 eV off, no better than no change), and oxynitrides, the interface's own dipole and the other properties are unchecked.", "properties": {"barrier for holes": {"bar": "missed, with an error in a change of 0.63 eV, where 0.5 was allowed and predicting no change gives 1.03", "least_change_taken_as_resolved": "0.65 eV"}}, "failed": {"barrier for electrons": "an error in a change of 1.63 eV, against a bar of 0.50 and 1.60 for predicting no change"}}, "known_limit": "Against 12 measured cases on GaN and SiC, ten of this method's conduction edges were within about 0.8 eV, as often high as low. MgO's was about 3 eV too low, and that of an oxide of Al and Ti 1.5 eV too high. So a change in the barrier for electrons between insulators was no better than predicting none.", "caveats": ["By our own rule, a cell is partly crystallised if its cations' strongest Bragg peak is over half a perfect crystal's. Glassy ones have 0.15 to 0.4 of it, and some lie between.", "The hybrid's gaps of these glasses can miss those of real films by about 2 eV either way. Silica's is 9.9 eV against a measured 8.9 (Afanas'ev and Stesmans, 2000), and MgO's barriers on GaN are 2.3 eV for holes and 0.1 for electrons, against a measured 1.2 and 2.8 (Supardan and colleagues, 2019)."], "against_photoemission": "This very pair wasn't compared. In the check's SiO₂ on GaN, the barrier for holes is within 0.1 eV of the median of 2 series of measurements (whose values span 1.2 eV). This design may miss by another amount.", "quench_ps": 13.8, "partly_crystallised": false, "strongest_bragg_peak_of_the_cations": 0.223, "barriers_ev": {"electrons": 3.237, "holes": 1.886}, "r2scan_gap_at_one_k_point_ev": 1.855, "largest_force_left_ev_angstrom": 0.036, "structure_from_learned_potential": {"lattice_angstrom": [[9.567, 5.524, 0.0], [-9.567, 5.524, 0.0], [0.0, 0.0, 48.612]], "sites_fractional": [["Ga", 0.9948, 0.499, 0.5782], ["Ga", 0.1577, 0.8331, 0.5817], ["Ga", 0.9966, 0.0098, 0.5778], ["Ga", 0.1666, 0.3356, 0.579], ["Ga", 0.3356, 0.6674, 0.5776], ["Ga", 0.3285, 0.165, 0.5777], ["Ga", 0.495, 0.4987, 0.5745], ["Ga", 0.6662, 0.8402, 0.5778], ["Ga", 0.4879, 0.9915, 0.5774], ["Ga", 0.6624, 0.3325, 0.5731], ["Ga", 0.8275, 0.6661, 0.5778], ["Ga", 0.83, 0.1702, 0.5737], ["N", 0.1636, 0.6679, 0.5667], ["N", 0.3228, 0.995, 0.5646], ["N", 0.1656, 0.1707, 0.5643], ["N", 0.3294, 0.4988, 0.5629], ["N", 0.4986, 0.833, 0.5635], ["N", 0.4946, 0.3279, 0.5623], ["N", 0.6635, 0.6713, 0.5642], ["N", 0.8304, 0.0042, 0.5623], ["N", 0.6575, 0.1616, 0.5639], ["N", 0.8314, 0.5013, 0.5629], ["N", 0.9937, 0.8371, 0.566], ["N", 0.9996, 0.3353, 0.5641], ["Ga", 0.1666, 0.6677, 0.5253], ["Ga", 0.331, 0.9988, 0.5246], ["Ga", 0.1667, 0.1677, 0.5243], ["Ga", 0.3322, 0.4996, 0.5236], ["Ga", 0.5002, 0.8329, 0.5239], ["Ga", 0.4982, 0.3318, 0.5229], ["Ga", 0.6669, 0.6681, 0.5241], ["Ga", 0.8332, 0.9997, 0.5231], ["Ga", 0.6646, 0.1649, 0.5233], ["Ga", 0.8342, 0.5012, 0.5233], ["Ga", 0.9999, 0.8343, 0.5251], ["Ga", 0.0015, 0.3344, 0.5239], ["N", 0.0, 0.5, 0.5106], ["N", 0.1667, 0.8333, 0.5106], ["N", 0.0, 0.0, 0.5106], ["N", 0.1667, 0.3333, 0.5106], ["N", 0.3333, 0.6667, 0.5106], ["N", 0.3333, 0.1667, 0.5106], ["N", 0.5, 0.5, 0.5106], ["N", 0.6667, 0.8333, 0.5106], ["N", 0.5, 0.0, 0.5106], ["N", 0.6667, 0.3333, 0.5106], ["N", 0.8333, 0.6667, 0.5106], ["N", 0.8333, 0.1667, 0.5106], ["Ga", 0.0, 0.5, 0.4703], ["Ga", 0.1667, 0.8333, 0.4703], ["Ga", 0.0, 0.0, 0.4703], ["Ga", 0.1667, 0.3333, 0.4703], ["Ga", 0.3333, 0.6667, 0.4703], ["Ga", 0.3333, 0.1667, 0.4703], ["Ga", 0.5, 0.5, 0.4703], ["Ga", 0.6667, 0.8333, 0.4703], ["Ga", 0.5, 0.0, 0.4703], ["Ga", 0.6667, 0.3333, 0.4703], ["Ga", 0.8333, 0.6667, 0.4703], ["Ga", 0.8333, 0.1667, 0.4703], ["N", 0.1667, 0.6667, 0.4572], ["N", 0.3333, 1.0, 0.4572], ["N", 0.1667, 0.1667, 0.4572], ["N", 0.3333, 0.5, 0.4572], ["N", 0.5, 0.8333, 0.4572], ["N", 0.5, 0.3333, 0.4572], ["N", 0.6667, 0.6667, 0.4572], ["N", 0.8333, 1.0, 0.4572], ["N", 0.6667, 0.1667, 0.4572], ["N", 0.8333, 0.5, 0.4572], ["N", 0.0, 0.8333, 0.4572], ["N", 1.0, 0.3333, 0.4572], ["Ga", 0.1667, 0.6667, 0.4169], ["Ga", 0.3333, 1.0, 0.4169], ["Ga", 0.1667, 0.1667, 0.4169], ["Ga", 0.3333, 0.5, 0.4169], ["Ga", 0.5, 0.8333, 0.4169], ["Ga", 0.5, 0.3333, 0.4169], ["Ga", 0.6667, 0.6667, 0.4169], ["Ga", 0.8333, 1.0, 0.4169], ["Ga", 0.6667, 0.1667, 0.4169], ["Ga", 0.8333, 0.5, 0.4169], ["Ga", 0.0, 0.8333, 0.4169], ["Ga", 1.0, 0.3333, 0.4169], ["N", 0.0, 0.5, 0.4037], ["N", 0.1667, 0.8333, 0.4037], ["N", 0.0, 0.0, 0.4037], ["N", 0.1667, 0.3333, 0.4037], ["N", 0.3333, 0.6667, 0.4037], ["N", 0.3333, 0.1667, 0.4037], ["N", 0.5, 0.5, 0.4037], ["N", 0.6667, 0.8333, 0.4037], ["N", 0.5, 0.0, 0.4037], ["N", 0.6667, 0.3333, 0.4037], ["N", 0.8333, 0.6667, 0.4037], ["N", 0.8333, 0.1667, 0.4037], ["Ga", 0.0, 0.5, 0.3635], ["Ga", 0.1667, 0.8333, 0.3635], ["Ga", 0.0, 0.0, 0.3635], ["Ga", 0.1667, 0.3333, 0.3635], ["Ga", 0.3333, 0.6667, 0.3635], ["Ga", 0.3333, 0.1667, 0.3635], ["Ga", 0.5, 0.5, 0.3635], ["Ga", 0.6667, 0.8333, 0.3635], ["Ga", 0.5, 0.0, 0.3635], ["Ga", 0.6667, 0.3333, 0.3635], ["Ga", 0.8333, 0.6667, 0.3635], ["Ga", 0.8333, 0.1667, 0.3635], ["N", 0.1667, 0.6667, 0.3503], ["N", 0.3333, 1.0, 0.3503], ["N", 0.1667, 0.1667, 0.3503], ["N", 0.3333, 0.5, 0.3503], ["N", 0.5, 0.8333, 0.3503], ["N", 0.5, 0.3333, 0.3503], ["N", 0.6667, 0.6667, 0.3503], ["N", 0.8333, 1.0, 0.3503], ["N", 0.6667, 0.1667, 0.3503], ["N", 0.8333, 0.5, 0.3503], ["N", 0.0, 0.8333, 0.3503], ["N", 1.0, 0.3333, 0.3503], ["H", 0.3333, 1.0, 0.3293], ["H", 0.1667, 0.1667, 0.3293], ["H", 0.3333, 0.5, 0.3293], ["H", 0.5, 0.8333, 0.3293], ["H", 0.6667, 0.6667, 0.3293], ["H", 0.6667, 0.1667, 0.3293], ["H", 0.8333, 0.5, 0.3293], ["H", 0.0, 0.8333, 0.3293], ["H", 1.0, 0.3333, 0.3293], ["Ga", 0.0081, 0.5072, 0.0028], ["Ga", 0.1816, 0.8565, 0.003], ["Ga", 0.0032, 0.0006, 0.9976], ["Ga", 0.1692, 0.3339, 0.0002], ["Ga", 0.3359, 0.6672, 0.0014], ["Ga", 0.3365, 0.1716, 0.9988], ["Ga", 0.4909, 0.4808, 0.9997], ["Ga", 0.6647, 0.8337, 0.995], ["Ga", 0.5126, 0.0146, 0.9987], ["Ga", 0.6768, 0.3437, 0.9999], ["Ga", 0.8414, 0.6698, 0.0007], ["Ga", 0.8423, 0.173, 0.0064], ["N", 0.173, 0.6799, 0.0133], ["N", 0.3514, 0.0108, 0.0152], ["N", 0.1657, 0.1636, 0.0133], ["N", 0.3368, 0.4991, 0.0143], ["N", 0.5048, 0.8401, 0.0113], ["N", 0.5081, 0.3292, 0.0147], ["N", 0.6649, 0.6637, 0.0087], ["N", 0.833, 0.9989, 0.0112], ["N", 0.6782, 0.1772, 0.0136], ["N", 0.8403, 0.5077, 0.0153], ["N", 0.0052, 0.838, 0.0135], ["N", 0.0079, 0.3387, 0.0148], ["Ga", 0.1678, 0.6689, 0.0537], ["Ga", 0.3365, 0.0024, 0.0542], ["Ga", 0.1667, 0.1656, 0.0529], ["Ga", 0.3338, 0.4992, 0.0538], ["Ga", 0.5011, 0.8351, 0.0523], ["Ga", 0.5006, 0.3322, 0.0538], ["Ga", 0.6656, 0.6659, 0.0519], ["Ga", 0.8333, 0.9977, 0.053], ["Ga", 0.6663, 0.1682, 0.0539], ["Ga", 0.8333, 0.5006, 0.0542], ["Ga", 0.0007, 0.834, 0.0536], ["Ga", 0.0026, 0.3349, 0.0547], ["N", 0.0, 0.5, 0.0666], ["N", 0.1667, 0.8333, 0.0666], ["N", 0.0, 0.0, 0.0666], ["N", 0.1667, 0.3333, 0.0666], ["N", 0.3333, 0.6667, 0.0666], ["N", 0.3333, 0.1667, 0.0666], ["N", 0.5, 0.5, 0.0666], ["N", 0.6667, 0.8333, 0.0666], ["N", 0.5, 0.0, 0.0666], ["N", 0.6667, 0.3333, 0.0666], ["N", 0.8333, 0.6667, 0.0666], ["N", 0.8333, 0.1667, 0.0666], ["Ga", 0.0, 0.5, 0.1069], ["Ga", 0.1667, 0.8333, 0.1069], ["Ga", 0.0, 0.0, 0.1069], ["Ga", 0.1667, 0.3333, 0.1069], ["Ga", 0.3333, 0.6667, 0.1069], ["Ga", 0.3333, 0.1667, 0.1069], ["Ga", 0.5, 0.5, 0.1069], ["Ga", 0.6667, 0.8333, 0.1069], ["Ga", 0.5, 0.0, 0.1069], ["Ga", 0.6667, 0.3333, 0.1069], ["Ga", 0.8333, 0.6667, 0.1069], ["Ga", 0.8333, 0.1667, 0.1069], ["N", 0.1667, 0.6667, 0.12], ["N", 0.3333, 1.0, 0.12], ["N", 0.1667, 0.1667, 0.12], ["N", 0.3333, 0.5, 0.12], ["N", 0.5, 0.8333, 0.12], ["N", 0.5, 0.3333, 0.12], ["N", 0.6667, 0.6667, 0.12], ["N", 0.8333, 1.0, 0.12], ["N", 0.6667, 0.1667, 0.12], ["N", 0.8333, 0.5, 0.12], ["N", 0.0, 0.8333, 0.12], ["N", 1.0, 0.3333, 0.12], ["Ga", 0.1667, 0.6667, 0.1603], ["Ga", 0.3333, 1.0, 0.1603], ["Ga", 0.1667, 0.1667, 0.1603], ["Ga", 0.3333, 0.5, 0.1603], ["Ga", 0.5, 0.8333, 0.1603], ["Ga", 0.5, 0.3333, 0.1603], ["Ga", 0.6667, 0.6667, 0.1603], ["Ga", 0.8333, 1.0, 0.1603], ["Ga", 0.6667, 0.1667, 0.1603], ["Ga", 0.8333, 0.5, 0.1603], ["Ga", 0.0, 0.8333, 0.1603], ["Ga", 1.0, 0.3333, 0.1603], ["N", 0.0, 0.5, 0.1734], ["N", 0.1667, 0.8333, 0.1734], ["N", 0.0, 0.0, 0.1734], ["N", 0.1667, 0.3333, 0.1734], ["N", 0.3333, 0.6667, 0.1734], ["N", 0.3333, 0.1667, 0.1734], ["N", 0.5, 0.5, 0.1734], ["N", 0.6667, 0.8333, 0.1734], ["N", 0.5, 0.0, 0.1734], ["N", 0.6667, 0.3333, 0.1734], ["N", 0.8333, 0.6667, 0.1734], ["N", 0.8333, 0.1667, 0.1734], ["Ga", 0.0, 0.5, 0.2137], ["Ga", 0.1667, 0.8333, 0.2137], ["Ga", 0.0, 0.0, 0.2137], ["Ga", 0.1667, 0.3333, 0.2137], ["Ga", 0.3333, 0.6667, 0.2137], ["Ga", 0.3333, 0.1667, 0.2137], ["Ga", 0.5, 0.5, 0.2137], ["Ga", 0.6667, 0.8333, 0.2137], ["Ga", 0.5, 0.0, 0.2137], ["Ga", 0.6667, 0.3333, 0.2137], ["Ga", 0.8333, 0.6667, 0.2137], ["Ga", 0.8333, 0.1667, 0.2137], ["N", 0.1667, 0.6667, 0.2269], ["N", 0.3333, 1.0, 0.2269], ["N", 0.1667, 0.1667, 0.2269], ["N", 0.3333, 0.5, 0.2269], ["N", 0.5, 0.8333, 0.2269], ["N", 0.5, 0.3333, 0.2269], ["N", 0.6667, 0.6667, 0.2269], ["N", 0.8333, 1.0, 0.2269], ["N", 0.6667, 0.1667, 0.2269], ["N", 0.8333, 0.5, 0.2269], ["N", 0.0, 0.8333, 0.2269], ["N", 1.0, 0.3333, 0.2269], ["H", 0.3333, 1.0, 0.2479], ["H", 0.1667, 0.1667, 0.2479], ["H", 0.3333, 0.5, 0.2479], ["H", 0.5, 0.8333, 0.2479], ["H", 0.6667, 0.6667, 0.2479], ["H", 0.6667, 0.1667, 0.2479], ["H", 0.8333, 0.5, 0.2479], ["H", 0.0, 0.8333, 0.2479], ["H", 1.0, 0.3333, 0.2479], ["Si", 0.8156, 0.7884, 0.6828], ["O", 0.9791, 0.8587, 0.7477], ["Si", 0.2428, 0.0322, 0.938], ["O", 0.5506, 0.4883, 0.8386], ["O", 0.5963, 0.9831, 0.656], ["O", 0.9826, 0.0746, 0.6125], ["Si", 0.8119, 0.3278, 0.6274], ["Si", 0.7148, 0.6849, 0.8969], ["O", 0.1768, 0.0597, 0.7742], ["O", 0.9631, 0.4665, 0.9673], ["O", 0.1397, 0.5305, 0.9219], ["O", 0.3766, 0.4974, 0.6563], ["O", 0.7245, 0.9722, 0.7924], ["O", 0.3902, 0.3407, 0.971], ["O", 0.2477, 0.1773, 0.9299], ["Si", 0.5786, 0.8726, 0.811], ["O", 0.7473, 0.7059, 0.8641], ["O", 0.9009, 0.2507, 0.7859], ["Si", 0.4524, 0.4134, 0.6666], ["O", 0.3623, 0.1157, 0.7364], ["O", 0.9166, 0.2776, 0.9052], ["Si", 0.6941, 0.9465, 0.6735], ["O", 0.6802, 0.7943, 0.6712], ["O", 0.7847, 0.6141, 0.614], ["O", 0.2376, 0.0203, 0.9718], ["O", 0.4351, 0.5324, 0.7816], ["O", 0.1234, 0.1151, 0.7247], ["Si", 0.0649, 0.8168, 0.6494], ["Si", 0.9674, 0.9827, 0.7318], ["Si", 0.8567, 0.5026, 0.9522], ["O", 0.4471, 0.2097, 0.8292], ["Ba", 0.1024, 0.3206, 0.6877], ["O", 0.5128, 0.3304, 0.7823], ["O", 0.9479, 0.4541, 0.6146], ["Si", 0.9028, 0.4754, 0.8557], ["Si", 0.2499, 0.1594, 0.7465], ["O", 0.6339, 0.7719, 0.9043], ["O", 0.3025, 0.1406, 0.6144], ["Si", 0.2055, 0.6688, 0.6737], ["O", 0.4014, 0.7266, 0.9236], ["O", 0.027, 0.5148, 0.8767], ["O", 0.7882, 0.3257, 0.6598], ["O", 0.2244, 0.8622, 0.7584], ["Si", 0.6446, 0.5075, 0.7131], ["Si", 0.2857, 0.5763, 0.9357], ["O", 0.7076, 0.9032, 0.6138], ["O", 0.4467, 0.0658, 0.7836], ["O", 0.8947, 0.5028, 0.791], ["O", 0.8471, 0.0576, 0.6593], ["O", 0.6736, 0.3383, 0.614], ["O", 0.1729, 0.5402, 0.652], ["O", 0.083, 0.7099, 0.6701], ["O", 0.4763, 0.3009, 0.8779], ["O", 0.9083, 0.7869, 0.6579], ["Si", 0.1002, 0.8879, 0.7699], ["O", 0.9024, 0.0528, 0.7518], ["O", 0.9419, 0.617, 0.8392], ["O", 0.8538, 0.7688, 0.9151], ["O", 0.3355, 0.2493, 0.6646], ["Si", 0.6232, 0.0571, 0.7223], ["O", 0.7481, 0.3959, 0.87], ["O", 0.2871, 0.3244, 0.8443], ["Ba", 0.4051, 0.6849, 0.7422], ["O", 0.6034, 0.5154, 0.7448], ["Si", 0.647, 0.4768, 0.6232], ["Si", 0.3057, 0.1118, 0.6463], ["O", 0.9022, 0.6731, 0.961], ["O", 0.6164, 0.2434, 0.9138], ["O", 0.0974, 0.7998, 0.6179], ["Si", 0.6681, 0.6499, 0.8343], ["O", 0.4442, 0.7893, 0.7918], ["O", 0.2772, 0.5979, 0.9678], ["O", 0.6694, 0.9576, 0.7065], ["O", 0.9064, 0.3639, 0.8334], ["O", 0.7235, 0.4225, 0.7067], ["O", 0.4909, 0.4524, 0.699], ["O", 0.5551, 0.0967, 0.9638], ["O", 0.4287, 0.0789, 0.6543], ["O", 0.8995, 0.9283, 0.7023], ["O", 0.5782, 0.9633, 0.8361], ["O", 0.0334, 0.7855, 0.7958], ["O", 0.1039, 0.8887, 0.9294], ["Si", 0.5181, 0.2123, 0.8004], ["O", 0.1321, 0.2823, 0.9641], ["Si", 0.429, 0.326, 0.8475], ["O", 0.7578, 0.6641, 0.7046], ["O", 0.625, 0.831, 0.958], ["Si", 0.2713, 0.314, 0.9472], ["Si", 0.4443, 0.9463, 0.645], ["O", 0.3299, 0.457, 0.9295], ["Si", 0.8453, 0.3434, 0.8019], ["O", 0.3723, 0.026, 0.9243], ["Ba", 0.3067, 0.537, 0.8239], ["Si", 0.9905, 0.4404, 0.9074], ["Si", 0.7689, 0.3158, 0.6937], ["Si", 0.5377, 0.0932, 0.9308], ["O", 0.7007, 0.4153, 0.9645], ["O", 0.5941, 0.988, 0.9186], ["O", 0.3236, 0.325, 0.7496], ["O", 0.8079, 0.1803, 0.6155], ["Si", 0.4725, 0.4311, 0.7659], ["O", 0.3733, 0.65, 0.6134], ["O", 0.3433, 0.8081, 0.6625], ["O", 0.6795, 0.2558, 0.8047], ["O", 0.2243, 0.6148, 0.7029], ["O", 0.7713, 0.6545, 0.8098], ["O", 0.9015, 0.3192, 0.7064], ["Si", 0.9087, 0.6393, 0.8077], ["Ba", 0.7486, 0.1002, 0.8714], ["Si", 0.809, 0.0961, 0.7708], ["O", 0.6017, 0.7449, 0.8259], ["O", 0.5052, 0.4557, 0.6102], ["Si", 0.5667, 0.8292, 0.9277], ["O", 0.6258, 0.1675, 0.7012], ["O", 0.1862, 0.3729, 0.616], ["Si", 0.9481, 0.8203, 0.942], ["O", 0.6083, 0.4559, 0.6555], ["O", 0.8843, 0.4959, 0.92], ["O", 0.1621, 0.9814, 0.6582], ["O", 0.6507, 0.5192, 0.9048], ["O", 0.4331, 0.9342, 0.6124], ["Si", 0.6259, 0.3679, 0.893], ["Si", 0.8372, 0.0448, 0.6253], ["Si", 0.3783, 0.9996, 0.7542], ["O", 0.4657, 0.9518, 0.7346], ["O", 0.7104, 0.1223, 0.7501], ["O", 0.9308, 0.9211, 0.9634], ["Si", 0.2811, 0.5171, 0.6323]]}, "structure_after_r2scan": {"lattice_angstrom": [[9.567, 5.524, 0.0], [-9.567, 5.524, 0.0], [0.0, 0.0, 48.612]], "sites_fractional": [["Ga", 0.9948, 0.4976, 0.5782], ["Ga", 0.1574, 0.8311, 0.5818], ["Ga", 0.9976, 0.0085, 0.5775], ["Ga", 0.1672, 0.3347, 0.5788], ["Ga", 0.3361, 0.666, 0.5777], ["Ga", 0.3285, 0.163, 0.5775], ["Ga", 0.4952, 0.4974, 0.5745], ["Ga", 0.667, 0.8392, 0.5776], ["Ga", 0.4876, 0.99, 0.5774], ["Ga", 0.6625, 0.3313, 0.5732], ["Ga", 0.8274, 0.6643, 0.5778], ["Ga", 0.8306, 0.169, 0.5736], ["N", 0.164, 0.6666, 0.5668], ["N", 0.3229, 0.9932, 0.5645], ["N", 0.1663, 0.1699, 0.5642], ["N", 0.33, 0.4979, 0.5629], ["N", 0.499, 0.8318, 0.5636], ["N", 0.4949, 0.3266, 0.5624], ["N", 0.6638, 0.6701, 0.5642], ["N", 0.8312, 0.0035, 0.5622], ["N", 0.658, 0.1607, 0.5641], ["N", 0.8314, 0.4999, 0.563], ["N", 0.9939, 0.8355, 0.566], ["N", 1.0, 0.3343, 0.5641], ["Ga", 0.1667, 0.6676, 0.5253], ["Ga", 0.331, 0.9986, 0.5245], ["Ga", 0.1669, 0.1678, 0.5243], ["Ga", 0.3323, 0.4996, 0.5236], ["Ga", 0.5002, 0.8328, 0.5239], ["Ga", 0.4983, 0.3317, 0.5229], ["Ga", 0.6669, 0.668, 0.5241], ["Ga", 0.8333, 0.9996, 0.523], ["Ga", 0.6645, 0.1647, 0.5233], ["Ga", 0.8343, 0.5011, 0.5234], ["Ga", 0.9998, 0.8341, 0.5251], ["Ga", 0.0016, 0.3345, 0.5239], ["N", 0.0, 0.5, 0.5106], ["N", 0.1667, 0.8333, 0.5106], ["N", 0.0, 0.0, 0.5106], ["N", 0.1667, 0.3333, 0.5106], ["N", 0.3333, 0.6667, 0.5106], ["N", 0.3333, 0.1667, 0.5106], ["N", 0.5, 0.5, 0.5106], ["N", 0.6667, 0.8333, 0.5106], ["N", 0.5, 0.0, 0.5106], ["N", 0.6667, 0.3333, 0.5106], ["N", 0.8333, 0.6667, 0.5106], ["N", 0.8333, 0.1667, 0.5106], ["Ga", 0.0, 0.5, 0.4703], ["Ga", 0.1667, 0.8333, 0.4703], ["Ga", 0.0, 0.0, 0.4703], ["Ga", 0.1667, 0.3333, 0.4703], ["Ga", 0.3333, 0.6667, 0.4703], ["Ga", 0.3333, 0.1667, 0.4703], ["Ga", 0.5, 0.5, 0.4703], ["Ga", 0.6667, 0.8333, 0.4703], ["Ga", 0.5, 0.0, 0.4703], ["Ga", 0.6667, 0.3333, 0.4703], ["Ga", 0.8333, 0.6667, 0.4703], ["Ga", 0.8333, 0.1667, 0.4703], ["N", 0.1667, 0.6667, 0.4572], ["N", 0.3333, 1.0, 0.4572], ["N", 0.1667, 0.1667, 0.4572], ["N", 0.3333, 0.5, 0.4572], ["N", 0.5, 0.8333, 0.4572], ["N", 0.5, 0.3333, 0.4572], ["N", 0.6667, 0.6667, 0.4572], ["N", 0.8333, 1.0, 0.4572], ["N", 0.6667, 0.1667, 0.4572], ["N", 0.8333, 0.5, 0.4572], ["N", 0.0, 0.8333, 0.4572], ["N", 1.0, 0.3333, 0.4572], ["Ga", 0.1667, 0.6667, 0.4169], ["Ga", 0.3333, 1.0, 0.4169], ["Ga", 0.1667, 0.1667, 0.4169], ["Ga", 0.3333, 0.5, 0.4169], ["Ga", 0.5, 0.8333, 0.4169], ["Ga", 0.5, 0.3333, 0.4169], ["Ga", 0.6667, 0.6667, 0.4169], ["Ga", 0.8333, 1.0, 0.4169], ["Ga", 0.6667, 0.1667, 0.4169], ["Ga", 0.8333, 0.5, 0.4169], ["Ga", 0.0, 0.8333, 0.4169], ["Ga", 1.0, 0.3333, 0.4169], ["N", 0.0, 0.5, 0.4037], ["N", 0.1667, 0.8333, 0.4037], ["N", 0.0, 0.0, 0.4037], ["N", 0.1667, 0.3333, 0.4037], ["N", 0.3333, 0.6667, 0.4037], ["N", 0.3333, 0.1667, 0.4037], ["N", 0.5, 0.5, 0.4037], ["N", 0.6667, 0.8333, 0.4037], ["N", 0.5, 0.0, 0.4037], ["N", 0.6667, 0.3333, 0.4037], ["N", 0.8333, 0.6667, 0.4037], ["N", 0.8333, 0.1667, 0.4037], ["Ga", 0.0, 0.5, 0.3635], ["Ga", 0.1667, 0.8333, 0.3635], ["Ga", 0.0, 0.0, 0.3635], ["Ga", 0.1667, 0.3333, 0.3635], ["Ga", 0.3333, 0.6667, 0.3635], ["Ga", 0.3333, 0.1667, 0.3635], ["Ga", 0.5, 0.5, 0.3635], ["Ga", 0.6667, 0.8333, 0.3635], ["Ga", 0.5, 0.0, 0.3635], ["Ga", 0.6667, 0.3333, 0.3635], ["Ga", 0.8333, 0.6667, 0.3635], ["Ga", 0.8333, 0.1667, 0.3635], ["N", 0.1667, 0.6667, 0.3503], ["N", 0.3333, 1.0, 0.3503], ["N", 0.1667, 0.1667, 0.3503], ["N", 0.3333, 0.5, 0.3503], ["N", 0.5, 0.8333, 0.3503], ["N", 0.5, 0.3333, 0.3503], ["N", 0.6667, 0.6667, 0.3503], ["N", 0.8333, 1.0, 0.3503], ["N", 0.6667, 0.1667, 0.3503], ["N", 0.8333, 0.5, 0.3503], ["N", 0.0, 0.8333, 0.3503], ["N", 1.0, 0.3333, 0.3503], ["H", 0.3333, 1.0, 0.3293], ["H", 0.1667, 0.1667, 0.3293], ["H", 0.3333, 0.5, 0.3293], ["H", 0.5, 0.8333, 0.3293], ["H", 0.6667, 0.6667, 0.3293], ["H", 0.6667, 0.1667, 0.3293], ["H", 0.8333, 0.5, 0.3293], ["H", 0.0, 0.8333, 0.3293], ["H", 1.0, 0.3333, 0.3293], ["Ga", 0.0063, 0.5041, 0.0024], ["Ga", 0.1804, 0.8546, 0.0024], ["Ga", 0.9997, 0.9963, 0.9972], ["Ga", 0.1671, 0.3298, 0.9999], ["Ga", 0.3334, 0.6631, 0.0007], ["Ga", 0.3341, 0.1675, 0.9987], ["Ga", 0.489, 0.4775, 0.9994], ["Ga", 0.6616, 0.8297, 0.9946], ["Ga", 0.5104, 0.011, 0.9986], ["Ga", 0.6743, 0.3411, 0.0001], ["Ga", 0.8401, 0.6674, 0.0006], ["Ga", 0.8407, 0.1715, 0.0054], ["N", 0.1716, 0.6774, 0.0128], ["N", 0.35, 0.0089, 0.0152], ["N", 0.1638, 0.1597, 0.0131], ["N", 0.335, 0.4957, 0.014], ["N", 0.5022, 0.8363, 0.011], ["N", 0.5059, 0.3269, 0.0148], ["N", 0.6637, 0.6613, 0.0087], ["N", 0.8305, 0.9966, 0.0108], ["N", 0.6762, 0.1745, 0.0134], ["N", 0.8391, 0.5055, 0.0152], ["N", 0.0038, 0.8354, 0.0133], ["N", 0.007, 0.3362, 0.0146], ["Ga", 0.1676, 0.6688, 0.0534], ["Ga", 0.3363, 0.0022, 0.0542], ["Ga", 0.1664, 0.1652, 0.0528], ["Ga", 0.3336, 0.4988, 0.0536], ["Ga", 0.5005, 0.8345, 0.0521], ["Ga", 0.5003, 0.332, 0.0538], ["Ga", 0.6653, 0.6655, 0.0518], ["Ga", 0.8329, 0.9976, 0.0527], ["Ga", 0.6662, 0.1679, 0.0538], ["Ga", 0.8332, 0.5005, 0.0542], ["Ga", 0.0005, 0.8338, 0.0535], ["Ga", 0.0023, 0.3345, 0.0545], ["N", 0.0, 0.5, 0.0666], ["N", 0.1667, 0.8333, 0.0666], ["N", 0.0, 0.0, 0.0666], ["N", 0.1667, 0.3333, 0.0666], ["N", 0.3333, 0.6667, 0.0666], ["N", 0.3333, 0.1667, 0.0666], ["N", 0.5, 0.5, 0.0666], ["N", 0.6667, 0.8333, 0.0666], ["N", 0.5, 0.0, 0.0666], ["N", 0.6667, 0.3333, 0.0666], ["N", 0.8333, 0.6667, 0.0666], ["N", 0.8333, 0.1667, 0.0666], ["Ga", 0.0, 0.5, 0.1069], ["Ga", 0.1667, 0.8333, 0.1069], ["Ga", 0.0, 0.0, 0.1069], ["Ga", 0.1667, 0.3333, 0.1069], ["Ga", 0.3333, 0.6667, 0.1069], ["Ga", 0.3333, 0.1667, 0.1069], ["Ga", 0.5, 0.5, 0.1069], ["Ga", 0.6667, 0.8333, 0.1069], ["Ga", 0.5, 0.0, 0.1069], ["Ga", 0.6667, 0.3333, 0.1069], ["Ga", 0.8333, 0.6667, 0.1069], ["Ga", 0.8333, 0.1667, 0.1069], ["N", 0.1667, 0.6667, 0.12], ["N", 0.3333, 1.0, 0.12], ["N", 0.1667, 0.1667, 0.12], ["N", 0.3333, 0.5, 0.12], ["N", 0.5, 0.8333, 0.12], ["N", 0.5, 0.3333, 0.12], ["N", 0.6667, 0.6667, 0.12], ["N", 0.8333, 1.0, 0.12], ["N", 0.6667, 0.1667, 0.12], ["N", 0.8333, 0.5, 0.12], ["N", 0.0, 0.8333, 0.12], ["N", 1.0, 0.3333, 0.12], ["Ga", 0.1667, 0.6667, 0.1603], ["Ga", 0.3333, 1.0, 0.1603], ["Ga", 0.1667, 0.1667, 0.1603], ["Ga", 0.3333, 0.5, 0.1603], ["Ga", 0.5, 0.8333, 0.1603], ["Ga", 0.5, 0.3333, 0.1603], ["Ga", 0.6667, 0.6667, 0.1603], ["Ga", 0.8333, 1.0, 0.1603], ["Ga", 0.6667, 0.1667, 0.1603], ["Ga", 0.8333, 0.5, 0.1603], ["Ga", 0.0, 0.8333, 0.1603], ["Ga", 1.0, 0.3333, 0.1603], ["N", 0.0, 0.5, 0.1734], ["N", 0.1667, 0.8333, 0.1734], ["N", 0.0, 0.0, 0.1734], ["N", 0.1667, 0.3333, 0.1734], ["N", 0.3333, 0.6667, 0.1734], ["N", 0.3333, 0.1667, 0.1734], ["N", 0.5, 0.5, 0.1734], ["N", 0.6667, 0.8333, 0.1734], ["N", 0.5, 0.0, 0.1734], ["N", 0.6667, 0.3333, 0.1734], ["N", 0.8333, 0.6667, 0.1734], ["N", 0.8333, 0.1667, 0.1734], ["Ga", 0.0, 0.5, 0.2137], ["Ga", 0.1667, 0.8333, 0.2137], ["Ga", 0.0, 0.0, 0.2137], ["Ga", 0.1667, 0.3333, 0.2137], ["Ga", 0.3333, 0.6667, 0.2137], ["Ga", 0.3333, 0.1667, 0.2137], ["Ga", 0.5, 0.5, 0.2137], ["Ga", 0.6667, 0.8333, 0.2137], ["Ga", 0.5, 0.0, 0.2137], ["Ga", 0.6667, 0.3333, 0.2137], ["Ga", 0.8333, 0.6667, 0.2137], ["Ga", 0.8333, 0.1667, 0.2137], ["N", 0.1667, 0.6667, 0.2269], ["N", 0.3333, 1.0, 0.2269], ["N", 0.1667, 0.1667, 0.2269], ["N", 0.3333, 0.5, 0.2269], ["N", 0.5, 0.8333, 0.2269], ["N", 0.5, 0.3333, 0.2269], ["N", 0.6667, 0.6667, 0.2269], ["N", 0.8333, 1.0, 0.2269], ["N", 0.6667, 0.1667, 0.2269], ["N", 0.8333, 0.5, 0.2269], ["N", 0.0, 0.8333, 0.2269], ["N", 1.0, 0.3333, 0.2269], ["H", 0.3333, 1.0, 0.2479], ["H", 0.1667, 0.1667, 0.2479], ["H", 0.3333, 0.5, 0.2479], ["H", 0.5, 0.8333, 0.2479], ["H", 0.6667, 0.6667, 0.2479], ["H", 0.6667, 0.1667, 0.2479], ["H", 0.8333, 0.5, 0.2479], ["H", 0.0, 0.8333, 0.2479], ["H", 1.0, 0.3333, 0.2479], ["Si", 0.8072, 0.7795, 0.6826], ["O", 0.9714, 0.8456, 0.7461], ["Si", 0.2379, 0.021, 0.9377], ["O", 0.5305, 0.4706, 0.8391], ["O", 0.6012, 0.9905, 0.6552], ["O", 0.9833, 0.0715, 0.6122], ["Si", 0.8121, 0.3262, 0.6276], ["Si", 0.7051, 0.6682, 0.8971], ["O", 0.1645, 0.0422, 0.774], ["O", 0.9565, 0.4578, 0.9673], ["O", 0.1313, 0.5163, 0.9214], ["O", 0.3761, 0.4922, 0.6566], ["O", 0.704, 0.9428, 0.789], ["O", 0.3864, 0.3337, 0.9708], ["O", 0.2434, 0.167, 0.9298], ["Si", 0.5751, 0.8591, 0.8121], ["O", 0.7372, 0.6849, 0.8643], ["O", 0.8848, 0.2256, 0.7873], ["Si", 0.4482, 0.4045, 0.6667], ["O", 0.352, 0.1048, 0.7362], ["O", 0.9051, 0.263, 0.9062], ["Si", 0.6949, 0.9471, 0.6726], ["O", 0.6803, 0.795, 0.6691], ["O", 0.782, 0.6111, 0.6139], ["O", 0.2331, 0.0102, 0.9714], ["O", 0.4292, 0.5227, 0.7818], ["O", 0.1154, 0.1055, 0.7247], ["Si", 0.0614, 0.8097, 0.6497], ["Si", 0.9597, 0.9716, 0.7311], ["Si", 0.8501, 0.4938, 0.9521], ["O", 0.4313, 0.1914, 0.8297], ["Ba", 0.0983, 0.3137, 0.6875], ["O", 0.4989, 0.3155, 0.7834], ["O", 0.9474, 0.4527, 0.6146], ["Si", 0.8898, 0.4573, 0.8557], ["Si", 0.2393, 0.1468, 0.747], ["O", 0.6255, 0.7577, 0.9039], ["O", 0.302, 0.1329, 0.6141], ["Si", 0.2123, 0.6662, 0.674], ["O", 0.393, 0.7137, 0.9227], ["O", 0.0141, 0.4956, 0.8766], ["O", 0.7887, 0.3229, 0.66], ["O", 0.2159, 0.8486, 0.7575], ["Si", 0.6371, 0.4982, 0.7135], ["Si", 0.2775, 0.5644, 0.9353], ["O", 0.7088, 0.9034, 0.6135], ["O", 0.4334, 0.0508, 0.7835], ["O", 0.8826, 0.4789, 0.7908], ["O", 0.8494, 0.0584, 0.6589], ["O", 0.6734, 0.3359, 0.6142], ["O", 0.1735, 0.5351, 0.6525], ["O", 0.0946, 0.7131, 0.6704], ["O", 0.4641, 0.2851, 0.8786], ["O", 0.9023, 0.7674, 0.6594], ["Si", 0.0887, 0.8704, 0.7689], ["O", 0.8917, 0.0376, 0.7512], ["O", 0.9374, 0.5991, 0.8383], ["O", 0.8455, 0.7576, 0.9149], ["O", 0.3298, 0.2419, 0.6638], ["Si", 0.6172, 0.0523, 0.7216], ["O", 0.7365, 0.3896, 0.87], ["O", 0.2684, 0.3012, 0.8456], ["Ba", 0.3955, 0.679, 0.7447], ["O", 0.5953, 0.4969, 0.7454], ["Si", 0.6452, 0.4736, 0.6234], ["Si", 0.2977, 0.1026, 0.6461], ["O", 0.8968, 0.6648, 0.9608], ["O", 0.6084, 0.2322, 0.9142], ["O", 0.0936, 0.7934, 0.618], ["Si", 0.6565, 0.6282, 0.8345], ["O", 0.4288, 0.7743, 0.7964], ["O", 0.271, 0.589, 0.9674], ["O", 0.6662, 0.9562, 0.7054], ["O", 0.8882, 0.3406, 0.8343], ["O", 0.7278, 0.4261, 0.7061], ["O", 0.4828, 0.4352, 0.6993], ["O", 0.5501, 0.0825, 0.9632], ["O", 0.4153, 0.0639, 0.6553], ["O", 0.8941, 0.921, 0.7013], ["O", 0.6028, 0.9631, 0.8368], ["O", 0.0169, 0.7622, 0.7939], ["O", 0.097, 0.8798, 0.9287], ["Si", 0.5035, 0.1955, 0.8009], ["O", 0.1276, 0.2724, 0.9639], ["Si", 0.412, 0.3059, 0.8482], ["O", 0.7363, 0.6588, 0.7051], ["O", 0.615, 0.8155, 0.9576], ["Si", 0.2667, 0.3039, 0.947], ["Si", 0.4444, 0.9414, 0.645], ["O", 0.3226, 0.4457, 0.929], ["Si", 0.8295, 0.3198, 0.8027], ["O", 0.3659, 0.0119, 0.9241], ["Ba", 0.3066, 0.5286, 0.8256], ["Si", 0.9798, 0.4263, 0.9076], ["Si", 0.7673, 0.3132, 0.6939], ["Si", 0.5324, 0.0802, 0.9302], ["O", 0.6944, 0.4067, 0.9645], ["O", 0.5883, 0.9748, 0.9179], ["O", 0.313, 0.3121, 0.7506], ["O", 0.8104, 0.1802, 0.6153], ["Si", 0.4635, 0.4179, 0.7664], ["O", 0.3726, 0.6454, 0.6135], ["O", 0.3545, 0.7992, 0.6623], ["O", 0.664, 0.2372, 0.8047], ["O", 0.2288, 0.6115, 0.7034], ["O", 0.7567, 0.6258, 0.8102], ["O", 0.8974, 0.3126, 0.7068], ["Si", 0.8973, 0.6166, 0.8071], ["Ba", 0.7783, 0.0678, 0.8727], ["Si", 0.7956, 0.0771, 0.7701], ["O", 0.5978, 0.7291, 0.8259], ["O", 0.5038, 0.452, 0.6101], ["Si", 0.5583, 0.816, 0.9272], ["O", 0.6211, 0.1673, 0.7015], ["O", 0.1867, 0.3696, 0.6159], ["Si", 0.9418, 0.8109, 0.9416], ["O", 0.605, 0.4501, 0.6556], ["O", 0.8777, 0.4865, 0.9201], ["O", 0.1498, 0.9764, 0.6573], ["O", 0.6388, 0.5041, 0.9058], ["O", 0.4321, 0.9316, 0.6124], ["Si", 0.6145, 0.3532, 0.8932], ["Si", 0.8389, 0.0445, 0.6251], ["Si", 0.3688, 0.9888, 0.7537], ["O", 0.4596, 0.9451, 0.734], ["O", 0.7041, 0.1139, 0.7496], ["O", 0.9263, 0.913, 0.963], ["Si", 0.2814, 0.5128, 0.6325]]}, "definitions": "The barrier for holes is the channel's valence edge less the insulator's, and that for electrons is the insulator's conduction edge less the channel's. By our own rule, the glass's valence edge passes over one filled level for every 20 anions, which in oxides usually puts it 0.2 to 0.7 eV under the highest, and with nitrogen can put it further. Its conduction edge passes over up to as many empty levels that are spread over fewer than ten atoms.", "run_times": ["r²SCAN and HSE06 on the channel's crystal (4 atoms): 11 s on 16 vCPUs (Intel Xeon).", "melt, quench and vibrations of the glass with PET-MAD, 6 runs (113 atoms): 2,093 to 2,197 s each on 4 vCPUs (AMD EPYC).", "r²SCAN relaxation of the glass in the DFT code, 6 runs (113 atoms): 228 to 357 s each on 16 vCPUs (AMD EPYC, Intel Xeon).", "levels of the glass in the DFT code, once with HSE06 and twice with dielectric-dependent PBE0, 6 runs (113 atoms): 229 to 503 s each on 16 vCPUs (AMD EPYC, Intel Xeon).", "melt and quench of the insulator on the channel with PET-MAD, 10 runs (296 atoms): 803 to 2,143 s each on 16 vCPUs (AMD EPYC, Intel Xeon).", "r²SCAN relaxation of the stack in the DFT code, 10 runs (386 atoms): 440 to 1,525 s each on 16 vCPUs (AMD EPYC, Intel Xeon)."]}